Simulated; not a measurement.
{"formula": "MgTi23O40", "space_group": "Cm", "property": "a calculation that gave no result", "of": {"calculation": "a slab", "settings": {"faces": 3, "most_electrons": 3000, "hybrid_electrons": 1200, "states": true, "thickness": 12, "hybrid": true}, "face": "(0 1 0)", "cut": "2 of 2"}, "method": {"name": "a slab, for the crystal as relaxed in r²SCAN+U (U = 1.4 eV on Ti)", "program": "dft"}, "notes": ["The remaining notes are on the crystal's structure and ground state.", "r²SCAN+U can choose the wrong magnetic order, or give one to a crystal that really has none.", "A U can give moments to a compound with one d electron that really has none, as it does the metal SrVO₃, and VO₂, whose ions really pair."], "caution": "The crystal's structure or ground state is in some doubt; see the notes after the results.", "structure": {"cell": {"a": 10.607, "b": 19.983, "c": 7.658, "beta": 111.13}, "sites": [["Mg", "2a", -0.0085, 0, -0.0054], ["Ti", "2a", 0.0001, 0, 0.499], ["Ti", "2a", 0.5004, 0, -0.0019], ["Ti", "2a", 0.4931, 0, 0.4966], ["Ti", "4b", 0.1138, 0.2502, 0.3061], ["Ti", "4b", 0.113, 0.2503, 0.8076], ["Ti", "4b", 0.1664, 0.0934, 0.3276], ["Ti", "4b", 0.169, 0.0921, 0.8355], ["Ti", "4b", 0.1689, 0.4073, 0.3348], ["Ti", "4b", 0.1695, 0.4068, 0.8338], ["Ti", "4b", 0.442, 0.1569, 0.9697], ["Ti", "4b", 0.4419, 0.1568, 0.4697], ["Ti", "4b", 0.4456, 0.343, 0.4723], ["Ti", "4b", 0.4416, 0.3444, 0.9693], ["O", "2a", 0.0683, 0, 0.2948], ["O", "2a", 0.0657, 0, 0.7689], ["O", "2a", 0.5733, 0, 0.2877], ["O", "2a", 0.5747, 0, 0.7847], ["O", "4b", 0.0363, 0.2491, 0.5177], ["O", "4b", 0.0358, 0.2503, 0.0187], ["O", "4b", 0.1107, 0.0892, 0.0625], ["O", "4b", 0.1131, 0.0888, 0.5486], ["O", "4b", 0.116, 0.4109, 0.0503], ["O", "4b", 0.1085, 0.4098, 0.5609], ["O", "4b", 0.2683, 0.3165, 0.3852], ["O", "4b", 0.2542, 0.1812, 0.3737], ["O", "4b", 0.2537, 0.3181, 0.8731], ["O", "4b", 0.2668, 0.1848, 0.8871], ["O", "4b", 0.3421, 0.4328, 0.9177], ["O", "4b", 0.3553, 0.0683, 0.9283], ["O", "4b", 0.3422, 0.0653, 0.418], ["O", "4b", 0.3602, 0.4336, 0.4304], ["O", "4b", 0.4959, 0.3393, 0.2537], ["O", "4b", 0.5017, 0.1594, 0.2426], ["O", "4b", 0.5011, 0.3407, 0.743], ["O", "4b", 0.4936, 0.1614, 0.7531]], "relaxed_in": "r²SCAN+U (U = 1.4 eV on Ti)", "starting_structure": "a calculated one from the Materials Project"}, "ground_state": {"method": "r²SCAN+U", "program": "dft", "energy_above_hull_meV_per_atom": 0, "magnetic_order": "antiferromagnetic", "kind_of_order_is_decided_in_this_method": false}, "notes_on_the_results": {"notes": ["The slab of (0 1 0) gave no values. A run needed more time or memory than it was given.", "The remaining notes are on the crystal's structure and ground state.", "The magnetic order is undecided, since the lowest states are too close to rank with confidence.", "Against the structure on which the magnetic orders were first compared, the lowest one's relaxation shifts atoms by up to 0.12 Å."]}, "run_times": {"this_calculation": ["The learned potential PET-OMat, first guess at the structure, which DFT may not use (128 atoms): 23 s on 4 vCPUs (AMD EPYC).", "The learned potential PET-OMat, screening and relaxations of candidate slabs, 2 runs: 15 s (at most 96 atoms) and 3.8 min (at most 200 atoms, 1 face) on 16 vCPUs (AMD EPYC).", "r²SCAN+U single point, out of memory, 2 runs (256 atoms, 12 k-points, spin-polarised, cell with vacuum): 21 to 69 s each on 32 vCPUs.", "r²SCAN+U single point, with its SCF unconverged, 2 runs (256 atoms, 12 k-points, spin-polarised, cell with vacuum): 6.8 to 13 h each on 32 vCPUs (Intel Xeon).", "r²SCAN+U single point with band energies, 2 runs (128 atoms, bands at 1 k-point, spin-polarised): 48 s (6 k-points) and 1.7 min (12 k-points) on 16 vCPUs (AMD EPYC).", "HSE06 single point with band energies (128 atoms, 6 k-points, bands at 3 k-points, spin-polarised): 7.3 min on 32 vCPUs (AMD EPYC).", "Together these used 640 vCPU-hours."]}}